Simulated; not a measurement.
{"formula": "Cu2BeSiS4", "space_group": "I-42m", "property": "Raman spectrum", "method": {"name": "harmonic modes at Γ, from force constants, Born charges and Raman tensors by perturbation theory in r²SCAN, with Placzek's formula for a powder's areas at 532 nm and 300 K, off resonance", "program": "The DFT code, with our own scripts for the modes, their symmetries and their areas", "known_error": "In our tests on 40 insulators, half of 110 measured Raman lines were met within 1.4%, and nine in ten within 7%; the line of largest area was the one that is measured strongest in 8 of 10 crystals (whose spectra we took from memory), and no efficiency was set against a measured one."}, "notes": ["Strongest means of largest area. Widths aren't calculated, and a narrow line may stand taller.", "Only a few kinds of bond are examined in naming a mode's motion, so it may also stretch others.", "The remaining notes are on the crystal's structure and ground state.", "r²SCAN puts Cu's and Ag's filled d levels too high, so such a compound's gap is typically 0.6 to 1.1 eV too narrow, and can close."], "caution": "Some of these results are doubtful; see the notes after them.", "values": {"lines_allowed_by_symmetry": 14, "strongest_line_cm-1": 378, "strongest_line_percent_of_area": 40, "strongest_line_efficiency_1e-9_per_cm_per_sr": 1300, "total_efficiency_1e-9_per_cm_per_sr": 3300, "lines": [{"frequency_cm-1": 110, "symmetry": "B1", "area_percent_of_strongest": 2, "kinetic_energy_and_motion": "Cu 89%"}, {"frequency_cm-1": 115, "symmetry": "E", "area_percent_of_strongest": 3, "kinetic_energy_and_motion": "Cu 90%"}, {"frequency_cm-1": 125, "symmetry": "E", "area_percent_of_strongest": 2, "kinetic_energy_and_motion": "Cu 43%, S 34%, Si 17%"}, {"frequency_cm-1": 210, "symmetry": "B2", "area_percent_of_strongest": "<1", "kinetic_energy_and_motion": "Cu 51%, S 32%, Si 17%"}, {"frequency_cm-1": 235, "symmetry": "B2", "area_percent_of_strongest": 11, "kinetic_energy_and_motion": "S 60%, Be 18%, Si 17%"}, {"frequency_cm-1": 277, "symmetry": "E", "area_percent_of_strongest": 23, "kinetic_energy_and_motion": "S 84%"}, {"frequency_cm-1": 288, "symmetry": "E", "area_percent_of_strongest": 90, "kinetic_energy_and_motion": "S 78%"}, {"frequency_cm-1": 329, "symmetry": "A1", "area_percent_of_strongest": 4, "kinetic_energy_and_motion": "S 100%"}, {"frequency_cm-1": 359, "symmetry": "B1", "area_percent_of_strongest": 10, "kinetic_energy_and_motion": "S 89%"}, {"frequency_cm-1": 378, "symmetry": "A1", "area_percent_of_strongest": 100, "kinetic_energy_and_motion": "S 100%"}, {"frequency_cm-1": 445, "symmetry": "E", "area_percent_of_strongest": 3, "kinetic_energy_and_motion": "Be 59%, S 29%; stretches Be–S"}, {"frequency_cm-1": 445, "symmetry": "B2", "area_percent_of_strongest": 2, "kinetic_energy_and_motion": "S 45%, Si 30%, Be 24%; stretches Si–S and Be–S"}, {"frequency_cm-1": 488, "symmetry": "E", "area_percent_of_strongest": "<1", "kinetic_energy_and_motion": "Si 50%, Be 28%, S 22%; stretches Si–S"}, {"frequency_cm-1": 570, "symmetry": "B2", "area_percent_of_strongest": "<1", "kinetic_energy_and_motion": "Be 54%, Si 27%, S 19%; stretches Be–S"}], "optical_modes_by_where_symmetry_allows_them": {"Raman": "2A1 + 2B1", "Raman and infrared": "4B2 + 6E", "neither Raman nor infrared": "A2"}, "mean_electronic_permittivity": 6.58}, "structure": {"cell": {"a": 5.005, "c": 10.596}, "sites": [["Cu", "4d", 0, 0.5, 0.25], ["Be", "2a", 0, 0, 0], ["Si", "2b", 0, 0, 0.5], ["S", "8i", 0.2493, 0.2493, 0.1158]], "relaxed_in": "r²SCAN", "starting_structure": "a calculated one, made by putting other elements into a structure from the Materials Project or the Crystallography Open Database and relaxing it with the learned potential PET-OMat"}, "ground_state": {"method": "r²SCAN", "program": "dft", "energy_above_hull_meV_per_atom": 35, "magnetic_order": "none"}, "notes_on_the_results": {"notes": ["The line at 288 cm⁻¹ is 90% as strong as the strongest, so a small error could make them change places.", "In the vibration at 378 cm⁻¹, with the largest move of an atom taken as 0.1 Å, the first-order changes of length include +0.10 Å for Si–S (2.16 Å long) and −0.05 Å for Cu–S (2.27 Å long).", "With a least direct gap of only 2.00 eV in r²SCAN, the Raman strengths are rough, and in our test a gap of 1.2 eV gave ZnO the wrong strongest line. They grow fast as a gap narrows, so any error in the gap shows in them, and a laser of 2.33 eV that is near the real gap, or above it, gives other strengths, by resonance.", "Polar modes are given at their transverse frequencies, with only the Raman area that is scattered within about 15 cm⁻¹ of those. Their longitudinal and oblique waves scatter at other frequencies, up to 605 cm⁻¹, and are left out of the lines, the total and the shares.", "A separate calculation of its harmonic spectrum, by frozen waves, found no imaginary mode at its own wavevectors.", "The remaining notes are on the crystal's structure and ground state.", "The crystal lies 35 meV per atom above another structure of this formula, one from our own calculations in space group I-4."]}, "run_times": {"this_property": ["r²SCAN DFPT Γ-point phonons, permittivity and Born charges with their ground state (8 atoms, 128 k-points, further k-points of its own for the field's response): 20 s on 16 vCPUs (AMD EPYC).", "r²SCAN DFPT Raman tensors and χ⁽²⁾ with their ground state (8 atoms, 5×5×5 k-mesh, 6×6×6 k-mesh for the density and further k-points of its own for the field's response): 1.9 min on 16 vCPUs (AMD EPYC).", "Together these used 36 vCPU-minutes."]}}